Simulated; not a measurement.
{"material": "amorphous HfO₂", "defect": "interstitial Cl", "method": "These results are calculated by density functional theory, in the hybrid HSE06 unless a key names another functional. The film is modelled by 6 periodic cells, with no surface, which were chosen from 12 for a low energy and a wide gap. First the learned potential PET-MAD-S 1.6 quenched them from the melt at about 70 K/ps, with springs to keep hot anions from pairing. r²SCAN then aged each by keeping whichever of over 100 local disturbances lowered it, and r²SCAN+rVV10 relaxed it to zero stress. Plain r²SCAN then relaxed its atoms once more. Each site is a random hollow of a cell. The film only relaxes about the defect, and isn't melted or annealed with it, so an impurity that was there during growth may be bonded otherwise. The search can move the defect by a bond or more, and to another place at each charge. Our plane-wave PAW DFT code relaxed each charge at fixed volume and spin, first in r²SCAN (500 eV) from distorted starts and from the neighbouring charges' structures, and then in HSE06 (450 eV) from the best of those, at Γ. Spin–orbit coupling and zero-point motion are left out. Charged cells have Kumagai and Oba's correction, and vertical levels that of Gake et al., both in our own code, with the film's dielectric constants from perturbation theory in r²SCAN, at Γ in one to three of its cells.", "known_error": "In our tests, mostly on vacancies, H and main-group guests in oxides and nitrides, a site's thermodynamic level in HSE06 moved by 0.05 eV in VASP at the same structures (root mean square), by 0.2 in a cell four times as large, and by 0.2 with 60% more starts, which moved a mean of six sites by 0.1. Most hardly moved, and a few by 1 eV or more. Those starts moved HSE06's vertical levels by 0.4 eV, and formation energies in both HSE06 and r²SCAN by 0.2, apart from two sites in Si₃N₄. Where we compared them, HSE06's gaps of such cells lay from about 1.5 eV under measured ones (SiO₂ and AlN) to about 1 over (Nb₂O₅), so whether a level near an edge is in a real film's gap isn't settled.", "check_against_measurements": "In HSE06, eleven vertical levels in amorphous oxides were 0.9 eV from measured absorption, photoemission and detrapping energies (root mean square), which misses our bar of 0.6, though an absorption also has the attraction that these leave out. The error in a change was 1.2 eV, against 2.1 for predicting none. HSE06's thermodynamic levels in two silicate glasses failed against redox potentials in melts: under 80% of pairs were in order, and changes were worse than predicting none. A melt compensates each charge and these cells don't, and the errors follow the defect's charge, by about 1 eV for each unit.", "definitions": "A level is the Fermi level at which two relaxed charges are equal in energy, whatever barrier lies between them. A vertical level keeps the atoms of its first charge, and has no attraction between electron and hole. Each method's edges are its own highest filled and lowest empty levels of the same cell with nothing added. They can be tail states, and they and the film's own traps can lie on the miscoordinated atoms that a fast quench leaves. U is the level at which a charge gains an electron less that at which it loses one. It is given only at sites where every carrier is on or beside the defect, so its mean needn't be the difference of the mean levels. A carrier counts as spread if under about half of it lies in a sphere of 15 atoms' volume. So small a cell can't hold a shallow, hydrogen-like state. A state with no unpaired electron is spin-restricted. Each method has its own state of each charge, which is the lowest that it found, except that one with a spread carrier has to be 0.7 eV lower to count, and one with a carrier trapped elsewhere 0.5 eV. Charges that weren't tried can be lower, as the film itself can trap further carriers. A bond is any contact within 0.45 Å of the covalent radii's sum that no third atom bridges at over 80°. Formation energies have the Fermi level at the method's own valence edge, and exchange atoms with Cl₂ molecules. They leave out what the glass itself gained, where undoing the defect shows a gain. An atom's spin or share is that in its Voronoi cell.", "charges_tried": ["+1", "0", "−1"], "site": "2 of 6", "place_angstrom": [5.07, 0.78, 0.4], "the_host_cells_atoms_by_number_of_bonds_in_r2scan": {"Hf": {"6": 9, "7": 20, "8": 6, "9": 1}, "O": {"2": 1, "3": 37, "4": 32, "5": 2}}, "structure_before_relaxing_made_from_the_r2scan_host": {"lattice_angstrom": [[10.716, 0.198, -0.135], [0.195, 10.856, 0.181], [-0.131, 0.181, 10.721]], "positions_angstrom": {"Hf1": [1.67, 3.96, 5.41], "Hf2": [6.84, 9.04, 3.73], "Hf3": [1.4, 0.49, 5.13], "Hf4": [10.37, 1.7, 2.47], "Hf5": [6.75, 5.89, 2.44], "Hf6": [5.94, 1.47, 8.75], "Hf7": [9.3, 11.17, 10.78], "Hf8": [10.06, 5.91, 7.61], "Hf9": [9.34, 3.9, 4.69], "Hf10": [2.89, 4.46, 9.14], "Hf11": [5.9, 4.32, 7.35], "Hf12": [5.94, 4.17, 10.67], "Hf13": [2.96, 1.64, 7.52], "Hf14": [10.06, 9.2, 4.92], "Hf15": [5.26, 6.97, 9.06], "Hf16": [3.14, 9.58, 9.57], "Hf17": [7.66, 6.71, 5.67], "Hf18": [6.6, 9.41, 0.5], "Hf19": [2.44, 4.19, 1.81], "Hf20": [4.82, 9.37, 6.46], "Hf21": [9.97, 4.2, 0.06], "Hf22": [1.61, 8.99, 2.24], "Hf23": [10.19, 6.52, 2.88], "Hf24": [7.77, 9.19, 8.01], "Hf25": [6.88, 1.93, 2.2], "Hf26": [0.23, 10.12, 8.13], "Hf27": [4.4, 6.13, 4.87], "Hf28": [4.11, 7.13, 1.28], "Hf29": [2.0, 7.46, 6.84], "Hf30": [1.72, 1.21, 0.14], "Hf31": [8.98, 7.84, 10.76], "Hf32": [9.47, 2.66, 7.6], "Hf33": [4.57, 2.64, 4.63], "Hf34": [1.31, 6.86, 10.36], "Hf35": [4.22, 10.75, 2.73], "Hf36": [7.54, 0.67, 5.51], "O37": [5.91, 6.32, 6.53], "O38": [1.08, 9.46, 6.24], "O39": [8.3, 10.36, 4.19], "O40": [10.89, 7.74, 1.1], "O41": [1.42, 5.94, 8.25], "O42": [3.9, 3.96, 0.49], "O43": [8.36, 4.91, 6.44], "O44": [4.77, 8.72, 10.52], "O45": [1.63, 2.27, 1.87], "O46": [2.92, 12.92, 5.52], "O47": [9.86, 4.17, 8.78], "O48": [5.77, 6.01, 0.48], "O49": [3.08, 4.05, 3.8], "O50": [10.38, 2.18, 0.23], "O51": [2.34, 2.45, 9.4], "O52": [8.77, 2.79, 3.06], "O53": [10.02, 6.48, 9.68], "O54": [5.26, 10.09, 4.49], "O55": [4.22, 5.5, 7.98], "O56": [8.57, 6.46, 1.55], "O57": [6.48, 1.84, 4.32], "O58": [3.57, 8.38, 7.98], "O59": [6.67, 10.97, 7.29], "O60": [7.33, 10.84, 9.79], "O61": [0.13, 5.08, 4.43], "O62": [7.0, 8.8, 5.87], "O63": [0.42, 2.4, 4.34], "O64": [8.83, 2.14, 5.75], "O65": [1.35, 4.74, 10.56], "O66": [10.68, 10.97, 4.02], "O67": [6.36, 8.0, 1.96], "O68": [7.37, 2.75, 7.96], "O69": [8.59, 9.35, 1.06], "O70": [3.64, 8.67, 2.54], "O71": [2.53, 3.62, 7.25], "O72": [4.54, 1.8, 2.78], "O73": [8.55, 0.98, 1.52], "O74": [10.65, 4.05, 6.44], "O75": [2.51, 5.83, 5.66], "O76": [3.22, 0.0, 0.67], "O77": [6.55, 5.36, 8.98], "O78": [4.63, 5.95, 2.85], "O79": [8.79, 7.82, 4.11], "O80": [1.26, 8.44, 8.75], "O81": [4.18, 0.38, 8.78], "O82": [0.54, 10.55, 1.32], "O83": [3.32, 10.74, 6.54], "O84": [2.19, -0.24, 3.37], "O85": [8.21, 5.38, 3.88], "O86": [5.37, 4.34, 5.25], "O87": [2.31, 6.24, 1.68], "O88": [6.34, 3.89, 2.11], "O89": [6.27, 7.04, 4.18], "O90": [4.9, 2.24, 6.76], "O91": [5.87, 8.63, 8.04], "O92": [10.81, 4.87, 1.8], "O93": [6.27, 1.91, 0.17], "O94": [0.72, 1.14, 7.0], "O95": [8.09, 4.01, 0.23], "O96": [6.27, 10.57, 2.16], "O97": [10.72, 7.36, 6.23], "O98": [2.37, 8.43, 0.4], "O99": [3.75, 7.97, 5.53], "O100": [9.25, 10.14, 6.7], "O101": [8.51, 7.34, 7.49], "O102": [0.61, 8.02, 3.7], "O103": [9.55, 9.42, 9.36], "O104": [4.92, 3.32, 8.99], "O105": [7.22, 8.08, 9.89], "O106": [3.35, 6.57, 10.04], "O107": [1.63, 10.9, 9.43], "O108": [9.58, 1.03, 8.72], "Cl109": [5.07, 0.78, 0.4]}}, "gap_in_hse06_ev": 5.43, "gap_in_r2scan_ev": 4.33, "levels": [{"charges": "+1/0", "above_valence_edge_in_hse06_ev": 1.86, "below_conduction_edge_in_hse06_ev": 3.57, "above_valence_edge_in_r2scan_ev": 1.06}, {"charges": "0/−1", "above_valence_edge_in_hse06_ev": 0.95, "below_conduction_edge_in_hse06_ev": 4.48, "above_valence_edge_in_r2scan_ev": 0.33}, {"charges": "+1/−1", "above_valence_edge_in_hse06_ev": 1.4, "below_conduction_edge_in_hse06_ev": 4.03, "above_valence_edge_in_r2scan_ev": 0.69}], "vertical_levels": [{"from_charge": "+1", "to_charge": "0", "above_valence_edge_in_hse06_ev": 5.44, "below_conduction_edge_in_hse06_ev": 0.0, "notes_on_hse06": ["Here it lies within the conduction band."]}, {"from_charge": "0", "to_charge": "−1", "above_valence_edge_in_hse06_ev": 2.56, "below_conduction_edge_in_hse06_ev": 2.87}], "u_by_charge_in_hse06_ev": {"0": -0.91}, "states_in_hse06": [{"charge": "+1", "unpaired_electrons": 0, "carriers": "on or beside the defect", "lowest_of_the_charges_tried_at_fermi_levels": "below 1.40 eV", "formation_energy_in_hse06_ev": 0.06, "formation_energy_in_r2scan_ev": 0.57, "correction_included_in_hse06_ev": 0.27, "bonds_of_the_added_Cl": "O at 1.64, Hf at 2.78, Hf at 2.85, Hf at 2.96 Å", "new_bonds_between_anions": ["O93–Cl109 at 1.64 Å"], "other_minima": [{"uncorrected_energy_over_this_in_hse06_ev": 0.16, "unpaired_electrons": 0}, {"uncorrected_energy_over_this_in_hse06_ev": 0.88, "unpaired_electrons": 0}], "unpaired_electrons_tried_in_either_method": [0, 2], "starts": {"HSE06": 3, "r²SCAN": 22}, "largest_force_ev_per_angstrom": 0.031, "relaxed_positions_of_atoms_that_moved_over_0.15_angstrom": {"Hf6": [5.86, 1.3, 8.41], "Hf7": [9.17, 11.24, 10.8], "Hf11": [6.14, 4.38, 7.36], "Hf13": [2.77, 1.54, 7.52], "Hf14": [9.9, 9.22, 4.91], "Hf16": [3.04, 9.45, 9.6], "Hf17": [7.82, 6.66, 5.62], "Hf20": [4.67, 9.56, 6.6], "Hf21": [9.84, 4.28, 0.08], "Hf24": [7.84, 9.05, 7.88], "Hf25": [6.97, 2.09, 2.47], "Hf27": [4.51, 6.24, 4.98], "Hf30": [1.54, 1.19, 0.04], "Hf32": [9.63, 2.59, 7.53], "Hf36": [7.6, 0.86, 5.64], "O37": [6.07, 6.27, 6.47], "O38": [0.92, 9.45, 6.23], "O39": [8.22, 10.57, 4.26], "O45": [1.7, 2.16, 1.79], "O54": [5.31, 9.97, 4.61], "O55": [4.38, 5.43, 8.06], "O56": [8.63, 6.24, 1.37], "O57": [6.56, 2.11, 4.5], "O59": [6.6, 10.72, 7.12], "O60": [7.26, 10.98, 9.82], "O62": [7.79, 8.68, 5.78], "O64": [9.09, 2.14, 5.64], "O68": [7.45, 2.35, 7.55], "O72": [4.67, 1.7, 2.95], "O76": [2.93, -0.15, 0.7], "O79": [8.85, 7.91, 3.71], "O81": [4.17, 0.06, 8.46], "O83": [3.05, 10.7, 6.47], "O86": [5.16, 4.32, 5.45], "O90": [4.77, 1.94, 6.72], "O91": [5.93, 8.45, 7.79], "O93": [6.17, 1.95, 0.48], "O95": [8.01, 3.68, 0.2], "O96": [6.3, 10.46, 2.26], "O100": [9.25, 10.37, 6.8], "O101": [8.51, 7.15, 7.63], "O104": [5.3, 3.2, 8.94], "O107": [1.78, 10.95, 9.21], "O108": [9.8, 1.09, 8.88], "Cl109": [4.78, 1.1, 0.27]}}, {"charge": "0", "unpaired_electrons": 1, "carriers": "on or beside the defect", "formation_energy_in_hse06_ev": 1.92, "formation_energy_in_r2scan_ev": 1.63, "bonds_of_the_added_Cl": "Hf at 2.68, Hf at 2.73, Hf at 2.94, Hf at 2.98 Å", "atoms_with_most_spin": [{"atom": "O93", "spin": 0.73, "from_the_added_atom_angstrom": 2.4, "bonds": "Hf at 2.17, Hf at 2.29, Hf at 2.39 Å"}, {"atom": "Cl109", "spin": 0.21}], "other_minima": [{"uncorrected_energy_over_this_in_hse06_ev": 0.24, "unpaired_electrons": 1}, {"uncorrected_energy_over_this_in_hse06_ev": 0.25, "unpaired_electrons": 1}], "unpaired_electrons_tried_in_either_method": [1], "starts": {"HSE06": 4, "r²SCAN": 24}, "largest_force_ev_per_angstrom": 0.033, "relaxed_positions_of_atoms_that_moved_over_0.15_angstrom": {"Hf1": [1.84, 4.05, 5.35], "Hf2": [7.6, 8.94, 3.42], "Hf5": [7.15, 5.59, 2.04], "Hf6": [6.01, 1.38, 8.46], "Hf7": [8.98, 11.48, 10.74], "Hf9": [9.43, 4.05, 4.66], "Hf10": [2.74, 4.49, 9.24], "Hf11": [5.05, 4.32, 7.2], "Hf12": [5.82, 4.09, 10.55], "Hf13": [2.85, 1.58, 7.61], "Hf14": [10.42, 8.85, 4.9], "Hf16": [3.13, 9.57, 9.75], "Hf19": [2.31, 3.89, 1.74], "Hf20": [4.73, 9.67, 6.71], "Hf21": [9.87, 4.43, 0.12], "Hf22": [1.66, 9.25, 2.12], "Hf23": [10.92, 6.51, 2.65], "Hf25": [6.94, 1.91, 2.7], "Hf27": [4.59, 6.44, 4.76], "Hf28": [4.03, 6.92, 1.35], "Hf29": [2.3, 7.31, 6.97], "Hf30": [1.29, 1.11, -0.06], "Hf31": [8.92, 7.91, 11.01], "Hf32": [9.75, 2.61, 7.54], "Hf33": [4.48, 2.41, 4.65], "Hf35": [4.33, 10.46, 3.11], "Hf36": [7.68, 0.89, 5.69], "O37": [5.95, 5.96, 6.21], "O38": [0.99, 9.55, 6.34], "O39": [7.72, 10.93, 4.05], "O40": [10.97, 7.93, 1.0], "O43": [8.68, 5.07, 6.31], "O44": [4.8, 8.57, 10.62], "O45": [1.59, 2.02, 1.7], "O46": [2.84, 12.92, 5.68], "O47": [9.7, 4.18, 8.8], "O48": [5.68, 5.93, 0.38], "O49": [2.92, 3.67, 3.59], "O50": [10.11, 2.38, 0.37], "O51": [2.04, 2.55, 9.34], "O52": [8.76, 2.98, 3.06], "O54": [4.96, 10.61, 4.92], "O55": [3.92, 5.88, 7.85], "O56": [9.23, 6.08, 1.5], "O57": [6.57, 2.33, 4.67], "O58": [3.75, 8.41, 8.2], "O59": [6.6, 10.7, 7.1], "O60": [7.3, 10.68, 9.59], "O62": [8.4, 8.7, 5.4], "O64": [9.12, 2.28, 5.63], "O65": [1.2, 4.8, 10.55], "O66": [10.56, 10.85, 4.03], "O67": [7.21, 7.66, 1.65], "O68": [7.66, 2.12, 7.58], "O69": [8.54, 9.57, 1.03], "O70": [3.69, 8.54, 2.61], "O71": [2.89, 3.72, 7.26], "O72": [4.8, 1.55, 2.86], "O73": [8.4, 1.06, 1.64], "O74": [10.9, 4.07, 6.48], "O75": [2.63, 5.93, 5.46], "O76": [2.75, -0.23, 0.67], "O77": [6.16, 5.21, 8.78], "O78": [5.06, 6.02, 2.85], "O79": [9.39, 7.92, 3.31], "O81": [4.28, 0.13, 8.53], "O82": [0.27, 10.64, 1.26], "O83": [3.04, 10.74, 6.65], "O85": [7.97, 5.48, 3.94], "O86": [4.64, 4.3, 5.2], "O87": [2.23, 6.04, 1.93], "O88": [6.28, 3.66, 1.91], "O89": [6.31, 7.74, 4.39], "O91": [6.12, 8.26, 7.55], "O92": [10.99, 4.48, 1.89], "O93": [7.29, 2.12, -0.66], "O95": [7.88, 4.57, 0.29], "O96": [6.09, 9.87, 2.3], "O97": [10.97, 7.33, 6.25], "O98": [2.47, 8.24, 0.5], "O99": [3.83, 8.09, 5.72], "O100": [9.22, 10.54, 7.02], "O102": [1.12, 8.03, 3.67], "O104": [4.82, 3.13, 8.95], "O106": [3.26, 6.45, 10.12], "O107": [1.89, 10.97, 9.16], "O108": [10.08, 1.17, 9.04], "Cl109": [5.4, 1.06, 0.3]}}, {"charge": "−1", "unpaired_electrons": 0, "lowest_of_the_charges_tried_at_fermi_levels": "above 1.40 eV", "formation_energy_in_hse06_ev": 2.87, "formation_energy_in_r2scan_ev": 1.96, "correction_included_in_hse06_ev": -0.14, "bonds_of_the_added_Cl": "Hf at 2.58, Hf at 2.71, Hf at 3.01 Å", "other_minima": [{"uncorrected_energy_over_this_in_hse06_ev": 0.29, "unpaired_electrons": 0}, {"uncorrected_energy_over_this_in_hse06_ev": 0.36, "unpaired_electrons": 0}], "unpaired_electrons_tried_in_either_method": [0], "starts": {"HSE06": 4, "r²SCAN": 15}, "largest_force_ev_per_angstrom": 0.049, "relaxed_positions_of_atoms_that_moved_over_0.15_angstrom": {"Hf1": [1.89, 4.07, 5.35], "Hf2": [7.57, 8.95, 3.48], "Hf3": [1.25, 0.51, 5.14], "Hf5": [7.17, 5.64, 2.0], "Hf6": [6.01, 1.4, 8.51], "Hf7": [8.77, 11.76, 10.71], "Hf9": [9.48, 4.06, 4.63], "Hf10": [2.77, 4.47, 9.26], "Hf11": [5.04, 4.3, 7.21], "Hf12": [5.89, 4.03, 10.54], "Hf13": [2.83, 1.57, 7.62], "Hf14": [10.41, 8.85, 4.92], "Hf16": [3.13, 9.57, 9.75], "Hf19": [2.3, 3.9, 1.73], "Hf20": [4.73, 9.69, 6.7], "Hf21": [9.87, 4.47, 0.12], "Hf22": [1.63, 9.27, 2.09], "Hf23": [10.9, 6.54, 2.64], "Hf25": [6.94, 1.96, 2.74], "Hf27": [4.59, 6.43, 4.79], "Hf28": [4.05, 6.93, 1.35], "Hf29": [2.31, 7.32, 7.0], "Hf30": [1.21, 1.09, -0.06], "Hf31": [8.94, 7.99, 10.93], "Hf32": [9.74, 2.61, 7.52], "Hf33": [4.47, 2.37, 4.67], "Hf35": [4.32, 10.51, 3.04], "Hf36": [7.67, 0.92, 5.71], "O37": [5.98, 5.86, 6.16], "O38": [0.98, 9.53, 6.37], "O39": [7.7, 10.93, 4.1], "O40": [10.98, 7.96, 0.98], "O43": [8.71, 5.03, 6.29], "O44": [4.8, 8.57, 10.62], "O45": [1.55, 2.04, 1.66], "O46": [2.82, 12.92, 5.7], "O49": [2.89, 3.65, 3.58], "O50": [10.05, 2.42, 0.38], "O51": [2.03, 2.54, 9.36], "O52": [8.77, 2.99, 3.06], "O54": [4.89, 10.68, 4.89], "O55": [3.94, 5.9, 7.82], "O56": [9.23, 6.15, 1.46], "O57": [6.55, 2.37, 4.69], "O58": [3.76, 8.42, 8.2], "O59": [6.59, 10.68, 7.07], "O60": [7.28, 10.68, 9.53], "O61": [0.29, 5.16, 4.41], "O62": [8.41, 8.68, 5.47], "O64": [9.14, 2.3, 5.62], "O66": [10.54, 10.84, 4.08], "O67": [7.24, 7.72, 1.65], "O68": [7.64, 2.11, 7.55], "O69": [8.56, 9.66, 0.87], "O71": [2.89, 3.72, 7.29], "O72": [4.82, 1.6, 2.85], "O73": [8.38, 1.04, 1.72], "O74": [10.93, 4.07, 6.47], "O75": [2.62, 5.97, 5.47], "O76": [2.62, -0.25, 0.68], "O77": [6.16, 5.2, 8.78], "O78": [5.06, 6.04, 2.88], "O79": [9.38, 7.96, 3.33], "O80": [1.41, 8.45, 8.85], "O81": [4.26, 0.12, 8.46], "O82": [0.24, 10.69, 1.36], "O83": [3.01, 10.74, 6.64], "O85": [8.02, 5.5, 3.91], "O86": [4.52, 4.29, 5.23], "O87": [2.23, 6.06, 1.91], "O88": [6.31, 3.68, 1.91], "O89": [6.31, 7.74, 4.43], "O91": [6.11, 8.21, 7.49], "O92": [10.98, 4.54, 1.87], "O93": [7.28, 2.16, -0.64], "O95": [7.89, 4.62, 0.29], "O96": [6.12, 9.86, 2.34], "O97": [10.97, 7.33, 6.27], "O98": [2.48, 8.22, 0.5], "O99": [3.83, 8.1, 5.72], "O100": [9.21, 10.57, 7.01], "O102": [1.11, 8.04, 3.68], "O103": [9.58, 9.25, 9.23], "O104": [4.79, 3.11, 8.97], "O106": [3.28, 6.44, 10.12], "O107": [1.87, 10.97, 9.15], "O108": [10.03, 1.15, 9.07]}}]}